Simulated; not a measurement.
{"material": "amorphous SiO₂/largely crystalline HfO₂ with an oxide layer of 50% Gd and 50% Ho", "family": "dipole layers between amorphous silica and largely crystalline hafnia", "design": {"dopant": "Ho", "codopant": "Gd", "share": 50}, "added_cations_1e14_per_cm2": {"Gd": 3.63, "Ho": 3.63}, "method": "Learned potentials made this structure. NEP89 quenched the two films, and PET-MAD relaxed them, and then, with every mass set to 25 u, melted the middle of the stack at 5000 K, held it at 3200 K for 4.5 ps, cooled it to 1400 K in 9 ps and then to 100 K, and relaxed it. r²SCAN in VASP at 420 eV (PAW, Γ point, dipole correction) then relaxed it for up to 12 steps, towards 0.12 eV/Å. Atoms tagged 0 stayed where the potentials put them, and those tagged 2 moved as one body. A threshold shift is the vacuum step of a blank, which is the same stack with a layer of HfO₂, less this stack's. The learned potential is poor for open 4f shells, so it melted Y in place of Gd, and only the DFT relaxation tells the two apart. There Gd is trivalent, with its 4f electrons held in the core, so their levels are left out of the gap. The learned potential is poor for open 4f shells, so it melted Y in place of Ho, and only the DFT relaxation tells the two apart. There Ho is trivalent, with its 4f electrons held in the core, so their levels are left out of the gap. Our DFT code has no PAW file of Eu, Gd or Yb with 4f in the core, so VASP calculated these cells. The undoped ones are our DFT code's.", "check_against_measurements": "This method missed its check: for six elements, differences between mean shifts were 0.32 V off, where 0.25 was allowed and predicting no change gives 0.44. That supports a large change's direction, and not its size. The other quantities are unchecked. Measured with Gd alone, in other stacks: about −0.35 V from a cap of unknown dose, though +0.11 V without the gate's silicon overlayer (Caraveo-Frescas et al., Applied Physics Letters, 2012). No measured shift was compared for Ho.", "limits": "There is no silicon channel, gate metal or fixed charge, and the layer was put at the interface by hand. The potentials have no explicit long-range electrostatics. PET-MAD's energies favour large dipoles more than r²SCAN's do, so it probably exaggerates differences between layers. The slab's free faces can set its gap. The melt's height is fixed by an assumed volume for each oxide, which the added thickness mostly repeats.", "note": "This is one small glass. Its step scatters from glass to glass by 0.6 to 1.2 V, depending on the layer, so only the mean of many is a prediction. A state's shares are of its weight inside VASP's PAW spheres, and another division would give other shares.", "caution": "Some of these results are doubtful; see the notes after them.", "zero_of_the_shifts": "The blank only adds HfO₂ to HfO₂, which should shift nothing, yet its vacuum step lies 0.26 ± 0.05 V from that of the stack with no layer, for an unknown cause. So the zero of these shifts is unsure by about that much, and those from the blank were mostly more negative than the measured ones.", "threshold_shift_of_all_cells_V": {"mean": -0.358, "standard_error": 0.07, "cells": 127, "mean_from_the_stack_with_no_layer": -0.099}, "r2SCAN": {"vacuum_step_hafnia_less_silica_eV": -0.741, "slab_gap_eV": 4.372, "highest_filled_state_shares": {"O": 0.89, "Si": 0.0, "Hf": 0.04, "Gd": 0.03, "Ho": 0.05}, "lowest_empty_state_shares": {"O": 0.15, "Si": 0.0, "Hf": 0.85, "Gd": 0.0, "Ho": 0.0}, "threshold_shift_V": -0.225, "largest_force_left_eV_per_angstrom": 1.045, "dopants": {"Gd": {"effective_coordination_number": 5.36, "oxygen_bond_angstrom": 2.285, "share_of_its_oxygens_on_Si": 0.38, "share_of_its_oxygens_on_Hf": 0.67}, "Ho": {"effective_coordination_number": 5.51, "oxygen_bond_angstrom": 2.253, "share_of_its_oxygens_on_Si": 0.43, "share_of_its_oxygens_on_Hf": 0.57}}, "Si_O_Si_bridges": 42, "oxygens_on_one_Si": 12, "O_O_bonds": 0}, "HSE06_on_that_structure": {"slab_gap_eV": 5.338}, "structure_from_the_learned_potentials": {"cell_angstrom": [10.5, 10.5, 29.0], "elements": "O Si Si Si O O O Si O O O O O O O Si O O Si Si O O Si O O Si O O Si O Si O Si O Si O O O Si O O O O O Si Si O O O Si O O O O Si O O Si O O O O O Si O Si O Si Si Si O O O O Hf O O O Hf Hf O Hf O Hf Hf O O Hf O O O O Hf O O O O Hf Hf O O O Hf O O Hf O O O O Hf O Hf Hf O O Hf Hf Hf O O O O O O O O O Hf O O Hf Hf Hf Hf O O O O Hf O O O O Gd Ho Gd O O Gd O O Ho Ho O O O O O O Gd O Ho O", "tags": "00010101100101010011101101110001011110000001000010010101011110101100010112121211111222221212111212222222112122211212121121221211112122121122211111111111111111111111", "positions_angstrom": [[7.743, 0.365, 5.633], [9.655, 6.299, 8.252], [7.18, 1.645, 6.508], [9.467, 2.558, 12.03], [1.966, 5.513, 5.835], [2.835, 4.083, 9.734], [10.245, 7.582, 7.467], [1.932, 9.064, 10.372], [0.675, 10.363, 10.902], [6.762, 8.245, 5.439], [7.498, 1.3, 8.086], [9.165, 0.96, 12.235], [8.402, 5.485, 7.601], [4.48, 9.183, 13.842], [0.429, 5.288, 8.174], [9.909, 10.004, 12.162], [3.124, 0.401, 6.86], [3.268, 7.054, 7.598], [1.192, 7.513, 14.753], [2.561, 3.608, 11.223], [8.008, 3.303, 11.896], [9.973, 4.476, 5.882], [5.395, 6.755, 11.202], [4.199, 7.047, 12.273], [5.882, 6.712, 7.426], [4.673, 3.441, 13.629], [8.934, 8.914, 11.426], [7.12, 10.248, 10.223], [1.796, 0.036, 7.73], [5.55, 1.588, 6.309], [4.544, 6.226, 8.184], [1.178, 7.74, 10.701], [3.195, 3.532, 8.276], [9.308, 6.462, 9.8], [7.283, 4.671, 12.507], [10.288, 9.406, 13.552], [2.134, 2.022, 11.051], [1.057, 1.199, 8.624], [6.973, 10.341, 8.635], [4.412, 6.795, 5.299], [4.245, 4.676, 7.802], [9.366, 8.758, 5.448], [4.045, 2.17, 8.385], [3.863, 3.548, 12.222], [7.913, 9.271, 6.028], [8.308, 4.665, 6.204], [7.144, 5.593, 5.4], [2.264, 9.379, 8.775], [1.479, 4.615, 11.839], [2.872, 6.86, 6.02], [5.365, 10.351, 8.277], [6.423, 7.993, 11.272], [7.734, 9.245, 7.677], [3.151, 9.316, 11.412], [6.051, 6.814, 5.814], [10.171, 2.469, 10.54], [7.751, 3.126, 6.178], [7.319, 9.297, 11.541], [0.608, 6.228, 13.89], [4.872, 1.911, 14.22], [6.257, 5.408, 11.498], [1.903, 3.441, 7.264], [10.246, 3.125, 13.292], [0.908, 4.65, 6.741], [4.717, 6.551, 9.752], [3.507, 8.461, 12.813], [0.64, 10.018, 6.758], [0.274, 8.526, 6.267], [4.538, 0.976, 7.427], [0.876, 1.449, 10.216], [1.712, 7.989, 5.63], [8.413, 5.646, 13.101], [3.732, 4.055, 14.789], [2.14, 5.77, 21.879], [9.909, 2.204, 19.528], [10.113, 2.275, 21.673], [8.539, 9.338, 17.749], [2.141, 9.271, 21.882], [4.752, 2.372, 19.501], [4.826, 5.656, 19.586], [10.314, 7.795, 15.629], [9.77, 5.826, 19.506], [3.54, 0.7, 19.601], [3.607, 9.27, 23.28], [6.271, 0.527, 22.178], [7.386, 2.278, 21.88], [4.858, 5.776, 21.695], [6.271, 7.525, 22.178], [8.85, 4.008, 19.509], [4.902, 0.524, 23.652], [0.397, 4.438, 15.864], [7.717, 4.027, 23.696], [9.83, 9.261, 19.5], [5.92, 9.261, 18.047], [8.608, 7.556, 19.657], [7.384, 9.276, 21.883], [8.629, 5.99, 17.637], [3.606, 2.269, 23.28], [8.863, 2.275, 23.26], [10.156, 7.525, 23.627], [7.715, 0.528, 23.695], [10.112, 5.774, 21.672], [3.606, 5.77, 23.277], [4.858, 9.275, 21.696], [0.706, 7.559, 19.936], [2.061, 0.315, 18.312], [2.458, 7.519, 23.696], [0.715, 5.711, 18.118], [2.459, 4.02, 23.695], [4.902, 7.521, 23.653], [1.027, 0.52, 22.16], [6.035, 4.007, 20.0], [1.778, 7.467, 17.961], [1.027, 4.02, 22.158], [0.926, 2.171, 18.042], [2.458, 0.52, 23.701], [3.52, 2.029, 15.838], [8.863, 5.774, 23.26], [2.064, 4.163, 18.505], [6.025, 2.167, 17.946], [10.157, 4.022, 23.628], [8.723, 2.0, 17.81], [10.154, 0.525, 23.628], [4.902, 4.024, 23.654], [5.703, 7.538, 20.006], [4.859, 2.277, 21.697], [6.054, 0.553, 19.983], [7.081, 7.829, 15.985], [4.747, 9.413, 19.649], [0.805, 3.945, 20.044], [2.141, 2.269, 21.882], [7.262, 7.495, 17.992], [1.026, 7.521, 22.158], [8.862, 9.274, 23.26], [7.29, 0.523, 18.152], [7.386, 5.775, 21.881], [8.715, 0.478, 19.756], [3.505, 3.98, 19.905], [7.717, 7.524, 23.695], [6.271, 4.026, 22.178], [10.112, 9.275, 21.673], [6.664, 0.231, 15.965], [0.78, 0.455, 20.006], [6.017, 5.839, 17.993], [7.397, 3.98, 17.808], [5.161, 9.211, 15.835], [7.155, 1.398, 14.134], [2.104, 8.204, 13.586], [3.171, 6.019, 18.477], [8.763, 9.309, 15.359], [9.003, 0.895, 15.033], [3.115, 8.827, 18.694], [10.376, 6.35, 11.608], [9.206, 5.673, 15.365], [6.222, 3.941, 13.562], [8.189, 3.772, 15.783], [3.378, 0.207, 16.655], [1.755, 2.16, 15.164], [2.255, 7.347, 16.005], [0.717, 9.341, 17.926], [1.552, 4.199, 14.098], [7.104, 9.995, 12.98], [10.067, 2.436, 15.999], [3.474, 2.88, 17.659]]}, "structure_after_r2SCAN": {"cell_angstrom": [10.5, 10.5, 29.0], "elements": "O Si Si Si O O O Si O O O O O O O Si O O Si Si O O Si O O Si O O Si O Si O Si O Si O O O Si O O O O O Si Si O O O Si O O O O Si O O Si O O O O O Si O Si O Si Si Si O O O O Hf O O O Hf Hf O Hf O Hf Hf O O Hf O O O O Hf O O O O Hf Hf O O O Hf O O Hf O O O O Hf O Hf Hf O O Hf Hf Hf O O O O O O O O O Hf O O Hf Hf Hf Hf O O O O Hf O O O O Gd Ho Gd O O Gd O O Ho Ho O O O O O O Gd O Ho O", "tags": "00010101100101010011101101110001011110000001000010010101011110101100010112121211111222221212111212222222112122211212121121221211112122121122211111111111111111111111", "positions_angstrom": [[7.743, 0.365, 5.633], [9.655, 6.299, 8.252], [7.18, 1.645, 6.508], [9.379, 2.345, 12.108], [1.966, 5.513, 5.835], [2.821, 4.1, 9.721], [10.245, 7.582, 7.467], [1.912, 8.912, 10.276], [0.746, 10.278, 10.913], [6.762, 8.245, 5.439], [7.498, 1.3, 8.086], [9.292, 0.724, 12.352], [8.402, 5.485, 7.601], [4.287, 9.213, 13.527], [0.429, 5.288, 8.174], [10.072, 9.83, 12.154], [3.124, 0.401, 6.86], [3.268, 7.054, 7.598], [0.919, 7.78, 14.371], [2.376, 3.657, 11.17], [7.849, 2.972, 12.078], [9.973, 4.476, 5.882], [5.533, 6.553, 11.13], [4.412, 6.892, 12.247], [5.882, 6.712, 7.426], [4.467, 3.504, 13.647], [9.058, 8.743, 11.483], [7.222, 10.132, 10.208], [1.796, 0.036, 7.73], [5.55, 1.588, 6.309], [4.544, 6.226, 8.184], [0.981, 7.703, 10.566], [3.195, 3.532, 8.276], [9.22, 6.454, 9.769], [7.217, 4.482, 12.536], [10.6, 9.118, 13.491], [2.06, 2.042, 11.027], [1.057, 1.199, 8.624], [6.973, 10.341, 8.635], [4.412, 6.795, 5.299], [4.245, 4.676, 7.802], [9.366, 8.758, 5.448], [4.045, 2.17, 8.385], [3.537, 3.79, 12.324], [7.913, 9.271, 6.028], [8.308, 4.665, 6.204], [7.144, 5.593, 5.4], [2.264, 9.379, 8.775], [1.147, 4.563, 11.673], [2.872, 6.86, 6.02], [5.365, 10.351, 8.277], [6.626, 7.74, 11.083], [7.734, 9.245, 7.677], [3.239, 9.025, 11.152], [6.051, 6.814, 5.814], [10.031, 2.272, 10.589], [7.751, 3.126, 6.178], [7.418, 9.071, 11.447], [0.374, 6.283, 13.841], [4.518, 1.893, 13.948], [6.324, 5.153, 11.352], [1.903, 3.441, 7.264], [10.136, 3.015, 13.329], [0.908, 4.65, 6.741], [4.735, 6.478, 9.743], [3.514, 8.23, 12.578], [0.64, 10.018, 6.758], [0.274, 8.526, 6.267], [4.538, 0.976, 7.427], [0.832, 1.383, 10.222], [1.712, 7.989, 5.63], [8.358, 5.477, 13.052], [3.639, 4.04, 14.931], [1.266, 5.792, 21.353], [8.984, 2.195, 19.019], [9.239, 2.297, 21.146], [7.694, 9.288, 17.418], [1.267, 9.293, 21.356], [3.85, 2.404, 19.031], [3.91, 5.656, 19.06], [10.043, 7.792, 15.536], [8.929, 5.869, 19.028], [2.686, 0.692, 19.287], [2.733, 9.291, 22.753], [5.397, 0.548, 21.651], [6.512, 2.299, 21.354], [3.984, 5.797, 21.169], [5.397, 7.546, 21.652], [8.022, 4.033, 18.921], [4.028, 0.545, 23.126], [0.439, 4.222, 15.882], [6.843, 4.048, 23.17], [9.018, 9.29, 19.054], [5.118, 9.239, 17.678], [7.762, 7.547, 19.27], [6.51, 9.298, 21.356], [7.786, 6.049, 17.173], [2.732, 2.291, 22.753], [7.989, 2.296, 22.734], [9.282, 7.547, 23.101], [6.841, 0.549, 23.169], [9.238, 5.796, 21.146], [2.731, 5.791, 22.751], [3.984, 9.297, 21.17], [-0.132, 7.596, 19.429], [1.274, 0.436, 17.915], [1.584, 7.541, 23.17], [-0.23, 5.891, 17.539], [1.585, 4.042, 23.169], [4.028, 7.543, 23.126], [0.153, 0.542, 21.634], [5.16, 4.0, 19.482], [0.903, 7.631, 17.395], [0.152, 4.041, 21.631], [-0.048, 2.068, 17.57], [1.584, 0.541, 23.174], [3.264, 1.839, 15.704], [7.989, 5.795, 22.734], [1.164, 4.238, 17.873], [5.023, 2.185, 17.32], [9.283, 4.043, 23.102], [7.766, 1.953, 17.339], [9.28, 0.546, 23.102], [4.028, 4.045, 23.128], [4.839, 7.528, 19.506], [3.985, 2.298, 21.17], [5.193, 0.623, 19.463], [6.2, 7.836, 15.705], [3.859, 9.453, 19.177], [-0.041, 4.045, 19.463], [1.267, 2.29, 21.356], [6.365, 7.459, 17.693], [0.152, 7.542, 21.632], [7.988, 9.296, 22.734], [6.422, 0.506, 17.704], [6.511, 5.797, 21.354], [7.867, 0.476, 19.313], [2.655, 4.038, 19.32], [6.842, 7.546, 23.168], [5.397, 4.047, 21.652], [9.238, 9.296, 21.146], [5.91, 0.143, 15.646], [-0.064, 0.482, 19.551], [5.16, 5.81, 17.536], [6.632, 3.988, 17.209], [4.266, 8.978, 15.609], [6.659, 1.129, 13.822], [2.108, 7.781, 13.162], [2.264, 6.042, 17.884], [8.084, 9.076, 15.284], [8.489, 0.631, 14.855], [2.214, 8.836, 18.34], [10.246, 6.284, 11.566], [9.229, 5.578, 15.404], [6.018, 3.954, 13.554], [8.082, 3.754, 15.431], [2.796, 0.069, 16.41], [1.601, 2.06, 14.749], [2.014, 7.938, 15.625], [-0.109, 9.492, 17.478], [1.521, 4.237, 13.99], [7.086, 9.622, 12.922], [9.686, 2.261, 15.454], [2.416, 2.519, 17.423]]}, "notes_on_the_results": {"known_limit": "Where our DFT code holds a lanthanide's 4f shell in the core, it uses pslibrary's PAW files with an added f projector. That projector was set by agreement with VASP, so a repeat in VASP isn't wholly independent. "}, "run_times": ["melt and quench of 2 cells with the learned potential PET-MAD, 64 runs (164 atoms): 2,110 to 5,670 s each on 4 vCPUs (AMD EPYC, Intel Xeon).", "r²SCAN relaxation in VASP, 128 runs (164 atoms): 1,532 to 10,243 s each on 16 vCPUs (AMD EPYC, Intel Xeon).", "HSE06 single point in VASP, 4 runs (164 atoms): 1,679 to 2,540 s each on 16 vCPUs (AMD EPYC, Intel Xeon)."]}